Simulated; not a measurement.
{"step": "SiCl3N(CH3)2* → N(CH3)2* + SiCl3*", "face": "CoSi₂(111)", "about": "Part of a network of reactions for the thermal atomic layer deposition of CoSi2 on itself. In rev-vdW-DF2 it had the lowest surface energy of 18 endings of 9 low-index faces that aren't polar, each in its smallest cell, at chemical potentials midway between those of the film's equilibria with its two neighbouring solids. In rev-vdW-DF2's tests of this slab with Cl, CO and an adatom, a finer k-mesh than the energies' moved an energy of adsorption by up to 0.02 eV (1.6%), a wider cell (where the site was the same) by 0.01 eV (1.2%), and more held layers by 0.09 eV (7.5%), where the percentages are of those energies' mean size.", "method": "Plane-wave PAW DFT in our DFT code. rev-vdW-DF2 made the structures and vibrations, from starts that learned potentials proposed, and r²SCAN+rVV10, optB88-vdW and RPBE are single points on those structures. optB88-vdW is close kin to rev-vdW-DF2, so their agreement shows little, and RPBE has no dispersion, so it binds large fragments too weakly. A star marks what is adsorbed. Each fragment is alone in its cell on a clean face, where a film that grows is crowded and rough. Energies are electronic, with no zero-point energy unless they say so. The slab is Co36Si72, with its lowest 54 atoms held, in a cell of 1.12 nm² by 30 Å, with a dipole correction. Its k-mesh is 2×2 shifted for structures and 3×3 shifted for energies, which are extrapolated from a Gaussian smearing of 0.2 eV. Each energy had a search for lower electronic states. rev-vdW-DF2's also tested for a magnet, and the other methods have spin only where it found one. Wavenumbers are with the slab held still, so by the reduced mass the stretch of a bond to one of its atoms is too low, by up to about half where that atom is much the lighter. Reactants and products are each at their lowest found, and apart, from runs that aren't among those timed here. For a metal complex that any cycle doses, a whole silane, H2, O2, O3 and N2O, that is only among the forms in which it lands from the gas. Free molecules and solids were relaxed in rev-vdW-DF2 too, in cells and meshes of their own, and each method has one cutoff for them and the slab. Atoms count as bonded within 1.22 times the sum of their covalent radii plus 0.1 Å, and hollows of different stacking aren't told apart.", "search": "The learned potential PET-MAD began 18 scans and 40 guesses with the bonds half made, and refined the lowest, which it also tried at 24 other places. Another learned potential climbed from 32 copies of the lowest tops. DFT tried 1 of the lowest paths, and a lower one may exist. Moves between sites and conformers are taken to be faster than the step. One calculator jumped between all these structures, which is the likely cause of any warning on its trajectory's energy.", "known_errors": ["Against 15 barriers of small molecules on Ru, Rh, Ir and NiAl, derived from measurements (three are those of functionals that match molecular beams, one of them RPBE), the mean absolute error was 0.41 eV (46% of the mean size) in rev-vdW-DF2, 0.50 (55%) in r²SCAN+rVV10, 0.35 (39%) in optB88-vdW and 0.16 (18%) in RPBE. On average rev-vdW-DF2 put the 7 from the gas 0.56 eV (77%) too low, the 5 splittings on the surface 0.29 eV (31%) too low and the 3 recombinations 0.28 eV (22%) too high. In rev-vdW-DF2, 29 differences between them of over 0.2 eV (0.87 on average) were 58% off, and 86% had the right sign. So rev-vdW-DF2 missed our pass mark (0.2 eV and 25%, with differences under 50% off and 85% right in sign). RPBE met it. Trends between faces are barely tested. No measured case had a halogen, a precursor or a large ligand, or was on Mo or a silicide.", "A random 162 steps were searched again on PET-MAD alone, about three times as hard and from another seed. In rev-vdW-DF2 its top was over 0.1 eV lower (about 14% of a typical barrier) in 24, and that much higher in 11. Only 10 of the lower ones were converged saddles that lead to the products, and those were at most 0.5 eV lower.", "As a test of the program alone, VASP made r²SCAN+rVV10 single points on the same structures for 1099 steps of smaller fragments without spin. Its barriers differed from our DFT code's by a mean 0.004 eV (0.6% of their mean size), and by at most 0.03."], "outcome": "On the lowest proposed path DFT couldn't converge this step's saddle, so the barrier is only an estimate, which may be too high or too low. The top is no stationary point: DFT relaxed it with its reacting coordinates held where PET-MAD's path was highest, and with springs on any other bond within the adsorbate that was about to part. Its distances from the slab were held too, as a first relaxation slid away from that point or was otherwise unsound. ", "reaction_energy_eV": {"rev-vdW-DF2": -0.81, "r²SCAN+rVV10": -1.0, "optB88-vdW": -0.64, "RPBE": -0.34, "range": "0.66 eV, 95% of their mean size (0.36 eV without RPBE)", "signs": "agree"}, "in_rev-vdW-DF2": {"apart": {"SiCl3N(CH3)2*": "no bond to the slab", "N(CH3)2*": "N to 1 Co and 1 Si", "SiCl3*": "Si to 1 Co"}, "at_the_top": {"bonds_to_the_slab_Å": {"N5–Si(s)": [1.92], "Si10–Si(s)": [2.73]}, "own_bonds_Å": {"C1–N5": 1.5, "N5–C6": 1.5, "N5–Si10": 2.12, "Si10–Cl11": 2.13, "Si10–Cl12": 2.17, "Si10–Cl13": 2.1}, "bader_charge_e": -0.55, "bader_charges_e": {"C1": 0.24, "N5": -1.39, "C6": 0.25, "Si10": 2.23, "Cl11": -0.71, "Cl12": -0.67, "Cl13": -0.72}, "work_function_eV": {"clean": 5.15, "with_it": 5.17}, "largest_move_of_a_slab_atom_Å": 0.1, "wavenumbers_cm-1": "57i 29 36 67 81 101 128 142 179 213 240 246 261 285 290 330 373 413 424 494 528 828 963 1062 1079 1135 1182 1375 1399 1408 1425 1432 1446 2924 2939 3014 3020 3038 3061"}}, "notes": ["SiCl3N(CH3)2* is taken as it lands from the gas, with no full bond from its Si to the slab. A form with one may be much lower, and may be the one in which it lands on another face.", "In RPBE the reactant lies above the free molecule at this structure, so that method's rates here mean little."], "run_times": ["a search for a fragment's poses with the learned potential PET-MAD (121 atoms): 1,281 s on 16 vCPUs (Intel Xeon).", "a search for a step's saddles with the learned potential PET-MAD (121 atoms): 2,748 s on 16 vCPUs (AMD EPYC).", "rev-vdW-DF2 search for a saddle and its ends in our DFT code, with the learned potential PET-MAD choosing the steps (121 atoms): 4,947 s on 16 vCPUs (AMD EPYC).", "rev-vdW-DF2 relaxation of a slab in our DFT code (108 atoms): 32 s on 16 vCPUs (AMD EPYC).", "rev-vdW-DF2 single point on a slab in our DFT code, with a search for lower electronic states, 3 runs (108 to 121 atoms): 27 to 418 s each on 16 vCPUs (AMD EPYC).", "r²SCAN+rVV10 single point on a slab in our DFT code, with a search for lower electronic states, 2 runs (108 to 121 atoms): 159 to 187 s each on 16 vCPUs (AMD EPYC).", "optB88-vdW single point on a slab in our DFT code, with a search for lower electronic states, 2 runs (108 to 121 atoms): 43 to 171 s each on 16 vCPUs (AMD EPYC, Intel Xeon).", "RPBE single point on a slab in our DFT code, with a search for lower electronic states, 2 runs (108 to 121 atoms): 38 to 63 s each on 16 vCPUs (AMD EPYC).", "searches for saddles and their ends with a learned potential, and not DFT (121 atoms): 9 s on one shared H100.", "rev-vdW-DF2 relaxation of a held top in our DFT code, with the learned potential PET-MAD choosing the steps (121 atoms): 127 s on 16 vCPUs (Intel Xeon).", "rev-vdW-DF2 force constants of an adsorbate by finite differences in our DFT code, 3 runs (121 atoms): 383 to 762 s each on 16 vCPUs (AMD EPYC, Intel Xeon)."]}